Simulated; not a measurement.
{"material": "amorphous Ge₃₁Sb₂₃As₈Te₃₈", "nominal_atomic_percent": {"As": 8.0, "Ge": 31.0, "Sb": 23.0, "Te": 38.0}, "how_its_cells_were_made": "A learned potential (a NEP) cooled 6 melts of about 100 atoms (starting temperature 1200 K) at 0.7 K/ps, under 0.3 GPa, and another, PET-MAD, annealed them. VASP, in r²SCAN+rVV10 without spin, then relaxed each glass's atoms and volume at 0 K. The melts were cooled under a load, which was chosen to bring six trial glasses near their measured densities. So fast a quench leaves more disorder than a real glass has, and the composition may really crystallise or unmix.", "cell": "Number 2 of 6. One cell's values scatter about the glass's.", "atoms_in_the_cell": {"As": 8, "Ge": 32, "Sb": 24, "Te": 39}, "structure": {"method": "A learned potential's quench, last relaxed in r²SCAN+rVV10 by our DFT code.", "cubic_cell_side_angstrom": 14.867, "positions_angstrom": {"As": [[11.48, 5.1, 7.6], [13.79, 7.77, 6.29], [10.0, 10.63, 6.5], [4.63, 10.64, 8.06], [10.42, 2.76, 4.85], [13.29, 1.7, 2.97], [7.63, 4.69, 6.9], [7.87, 8.84, 3.65]], "Ge": [[2.7, 4.54, 7.41], [7.24, 14.1, 11.64], [6.91, 10.33, 8.8], [9.93, 5.17, 11.21], [13.21, 14.34, 3.95], [11.87, 9.25, 9.56], [4.48, 7.75, 8.82], [14.65, 10.61, 1.13], [0.53, 7.69, 8.12], [8.12, 2.29, 14.65], [11.83, 7.5, 7.79], [10.85, 1.73, 2.66], [1.11, 9.56, 9.66], [2.01, 13.78, 14.22], [2.98, 5.39, 11.29], [3.64, 11.38, 4.1], [9.06, 11.17, 4.09], [9.79, 8.21, 6.63], [12.09, 4.76, 5.03], [0.52, 6.86, 2.69], [9.4, 4.34, 8.74], [4.0, 8.18, 2.84], [12.49, 7.09, 1.19], [13.53, 3.92, 8.24], [2.43, 5.75, 14.2], [10.65, 9.54, 13.76], [10.1, 9.38, 11.33], [4.79, 2.91, 13.43], [5.25, 0.37, 1.57], [9.09, 0.98, 11.21], [5.19, 10.4, 5.71], [1.25, 14.83, 1.45]], "Sb": [[3.64, 1.37, 10.39], [4.75, 9.44, 0.55], [1.44, 2.7, 11.72], [4.36, 13.29, 7.97], [12.89, 1.6, 9.46], [8.59, 12.33, 8.22], [9.79, 7.05, 4.2], [8.03, 3.81, 4.38], [10.05, 1.72, 8.81], [12.18, 11.39, 7.88], [5.95, 7.88, 5.24], [8.91, 11.84, 11.21], [2.82, 13.41, 10.44], [5.75, 2.69, 6.98], [7.52, 7.78, 7.97], [7.4, 8.36, 1.02], [14.01, 12.01, 11.98], [11.12, 0.41, 12.89], [2.49, 13.48, 5.34], [13.87, 10.43, 5.78], [9.47, 14.29, 2.95], [9.81, 0.22, 5.8], [10.48, 6.9, 14.33], [1.42, 11.32, 7.13]], "Te": [[12.62, 14.48, 6.44], [4.98, 5.72, 13.2], [10.42, 3.29, 0.57], [13.87, 9.07, 11.3], [0.5, 12.99, 3.23], [2.89, 1.39, 2.84], [0.24, 5.52, 9.61], [0.32, 14.83, 12.48], [5.96, 3.06, 1.07], [12.52, 2.72, 11.99], [4.45, 14.5, 13.83], [13.61, 4.87, 1.97], [11.81, 8.72, 3.19], [7.85, 3.17, 12.15], [2.91, 8.2, 11.06], [1.78, 9.64, 3.42], [4.25, 4.1, 5.14], [5.11, 11.88, 1.97], [0.4, 13.28, 8.92], [8.61, 10.71, 0.08], [14.77, 8.01, 0.2], [13.83, 0.88, 0.56], [1.66, 11.18, 14.07], [6.96, 12.33, 5.38], [11.74, 13.44, 10.76], [7.98, 14.6, 14.64], [2.95, 5.82, 2.04], [2.28, 1.81, 7.98], [6.91, 1.2, 4.66], [14.42, 3.67, 5.81], [6.28, 10.64, 11.3], [12.3, 6.32, 12.34], [8.33, 7.44, 11.51], [4.76, 4.92, 9.28], [2.75, 7.57, 6.73], [11.7, 12.65, 2.77], [12.38, 11.49, 14.28], [2.21, 2.99, 14.43], [6.66, 14.62, 8.91]]}}, "density": {"method": "The volume that VASP's r²SCAN+rVV10 gave after the learned potential's quench.", "known_error": "It was about 4% under the measured density in 32 chalcogenide glasses and films.", "g_per_cm3": 5.47}, "thermal_conductivity": {"method": "Calculated by the harmonic theory of Allen and Feldman, in r²SCAN+rVV10 without spin, by our plane-wave PAW DFT code. That relaxed the cell's atoms again at its volume, to 0.003 eV/Å, and found its force constants by perturbation theory, at 300 eV and Γ. They were interpolated to 4×4×4 wavevectors. The long-ranged forces of the Born charges are left out in this cell, where the filled and empty levels at that k-point, which may be a defect's, lie within 0.5 eV, and the levels there are smeared by 0.05 eV. A mode's diffusivity sums its couplings to the others by the heat flux, and we gave that sum's delta function a Gaussian's standard deviation of 0.31 meV, which is four spacings of the lower half of the modes. The modes have Bose–Einstein statistics, and the structure is frozen at every temperature. Anharmonicity, the long free paths of sound waves, any electrons' heat and a film's interfaces are left out.", "known_error": "It usually reads low, and it failed its check on changes. For about 35 chalcogenide glasses and films at room temperature, it gave a median of about 0.75 of the measured value, and 0.6 to 1.15 for eight in ten. Most bulk selenides read about 0.7, as did Ge₂Sb₂Te₅, the best-measured film, while one laboratory's films and two Te-rich glasses mostly read high. It followed the changes among bulk Ge–Ga–Se glasses, but among like tellurides it did worse than assuming none. Other temperatures are unchecked, and many such glasses soften or crystallise below 600 K.", "cautions": ["Some of these results are doubtful; see the notes after them."], "at_300_k_w_per_m_k": 0.148, "along_x_y_and_z_at_300_k_w_per_m_k": [0.156, 0.143, 0.143], "by_temperature_w_per_m_k": {"100 K": 0.138, "150 K": 0.144, "200 K": 0.146, "250 K": 0.147, "300 K": 0.148, "400 K": 0.148, "500 K": 0.148, "600 K": 0.149}, "notes_on_the_results": {"cautions": ["In this cell, some interpolated modes away from Γ are imaginary, and are left out."]}}, "run_times": ["r²SCAN+rVV10 relaxation, perturbation theory and Allen–Feldman sums in our DFT code (103 atoms): 3,123 s on 16 vCPUs (AMD EPYC)."]}